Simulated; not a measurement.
{"film": "amorphous In–Zn oxide (In:Zn = 1:5)", "defect": "an oxygen vacancy", "series": "Oxygen vacancies in amorphous In–Zn oxide (In:Zn = 1:5), from site to site", "method": "Plane-wave PAW DFT in our DFT code, at the one k-point (¼, ¼, ¼) and at the film's own fixed lattice. r²SCAN found the structures, with the middle of a smooth cutoff at 330 eV in the searches and then at 540 eV. HSE06, DD-PBE0 and HISS are single points at those structures, at 510 eV. DD-PBE0 has 1/ε∞ = 0.253 of exact exchange, by the film's calculated ε∞, and HISS is a double range-separated hybrid. An even number of electrons was relaxed without spin, and then tested for a lower magnetic state in r²SCAN, but in the hybrids only at saddles with a narrow gap. \"HSE06, relaxed\" is no single point, but has each structure converged again in HSE06. At each charge DFT relaxed starting structures about the site, and for a full shell that stayed there a learned potential proposed more. The lowest form at the site was taken, which needn't be the lowest in the cell. Where hops were searched, it then settled, step by step, into any lower minimum that it reaches with its electrons kept, either over less than 0.2 eV or, if that minimum is no hop away, by a way no higher than its lowest hop. Values are for the settled form unless they say otherwise. A vacancy lies at that O site of the perfect film which is left over when all O are matched to those by the least movement, so it can move while trapped electrons stay on some of the same metals. An ionised one often settles at another site, and its main level then includes that move. Annealing, which wasn't done, would let an ionised one find lower sites and the glass close up further about it, and so raise its levels. A formation energy has the Fermi level at the conduction edge, counts O from ½O₂ and H from ½H₂ at rest, and has Kumagai and Oba's correction for a charge's images. A level (q/q′) is the Fermi level at which those charges tie. Levels are counted from the same method's conduction edge in the perfect cell, with its atoms at rest, so a negative one is in the gap and a positive one in the band. That edge is at Γ, from a 2×2×2 mesh. Electrons that spread over more than a quarter of the atoms are the band's, and give no value. Atoms' shares and charges, lengths and harmonic wavenumbers are r²SCAN's. A free energy adds the ideal gas and three modes for each atom that comes or goes, and no other change in the film's vibrations or edges. To see whether the glass itself had relaxed, each full shell's form was undone, with any missing O put back in the best of up to 25 holes. A form one hop away wasn't, and may include such a gain. It's the end of one of the lowest few hops, and others may end lower. In, Ga and Zn count as bonded to O within 2.65, 2.35 and 2.5 Å, and to H within 2.45, 2.2 and 2.25. A bond to O is broken or made if it passes that by 0.15 Å on both sides. Coordinates are in Å from the O, the vacant site, the H or the middle of two H.", "film's_making": "The film is modelled by 6 cubic, periodic and stoichiometric cells of 150 atoms, with no surface and no hydrogen of their own. A learned potential cooled each from a melt, at 30 K/ps from 1,900 to 700 K, at no pressure. Most compositions were cooled more slowly, but those like this one then tend to crystallise. 2 more of this film's cells were dropped for beginning to crystallise. r²SCAN relaxed the cells to zero pressure, though a cube keeps a shear stress of about 1 GPa, and aged them: it put a vacancy (neutral, and +2) or a proton at each O, or a hydride beside each metal atom, relaxed, undid that and relaxed again, and kept any form that was over 0.04 eV lower with no O–O or metal–metal bond. A wider search can still find lower ones. A sputtered or ALD film isn't made so, and its structure may differ.", "known_errors": "At 34 sites r²SCAN's search was repeated with twice the effort and another seed. Of their 60 forms, 49 kept their energy within 0.05 eV. Seven came out lower, by up to 0.4 eV (about 30% of r²SCAN's gap), and four higher, by up to 0.75. Forms in five compositions were relaxed again in cells eight times as large, in r²SCAN at the lower cutoff and with no new search. Some bare vacancies then gave their electrons to the band, and fell by 0.4 to 1.5 eV (30% of r²SCAN's gap or more), so the small cell can hold forms that a film wouldn't. They were all three neutral ones whose filled level lay within 0.3 eV of the conduction edge, three of 13 from there to 0.7, and seven of nine at +1 within 0.6, but none of 13 deeper forms. With electrons kept at the defect, 39 levels moved by 0.05 eV (root mean square; 4% of that gap), and 81 formation energies by 0.06, but 20 others, in which more than five atoms move over 0.5 Å, by 0.18 (15%). At the same structures, 16 r²SCAN levels differed in VASP by 0.04 eV, and 40 formation energies by 0.07 (root mean squares; 3 and 5% of the gap). From each method's conduction edge, 29 levels lay on average 0.57 eV higher in r²SCAN than in the RPA with G₀W₀'s edge, and 0.40 higher in HSE06 (19 and 14% of G₀W₀'s gap). DD-PBE0's and HISS's differed from the RPA's by 2 and 5% of it (root mean squares), though their gaps are 17% wider. Where the ionised vacancy barely stays at its site, how far it settles depends on the search. ", "lab_check": "We found no measured thermodynamic level or formation energy of this defect in an amorphous film, so those and their trends with composition are unchecked. In crystalline ZnO, each method makes the vacancy deep, with no stable +1 charge, as is observed. Its filled level's depth there was 32% (1.0 eV) less than its absorption peak's energy in HSE06, which misses our bar of 0.8 eV, and 9 to 11% less in DD-PBE0 and HISS. With no bar set, 53 neutral vacancies' filled levels in amorphous InGaZnO₄ were compared with the mean optical depths of states in two sorts of transistor, which were put down to vacancies only by comparison with DFT. On average HSE06's were 17 and 31% too shallow, DD-PBE0's 36 and 13% too deep, and HISS's within 15%. HSE06's gap of amorphous InGaZnO₄ is 21% under measured ones, and DD-PBE0's and HISS's are 8 to 9% over.", "cell": {"atoms": "In12 Zn60 O78", "side_Å": 12.31, "film's_density_g/cm³": 5.92}, "site": "cell 1, site 129 (Zn4), an O that was chosen at random, apart from its cell's others", "that_O_in_the_perfect_film": {"its_metals_(and_how_many_O_each_has)": "Zn at 1.95 Å (4 O), Zn at 1.97 Å (5 O), Zn at 2.00 Å (4 O), Zn at 2.03 Å (4 O)", "Bader_charge_e": -1.25, "electron's_potential_energy_over_the_mean_at_O_eV": -0.26, "atoms_within_3.5_Å_xyz": "O 0.00 0.00 0.00; Zn -0.35 -1.84 0.55; Zn 1.63 -0.55 -0.96; Zn -1.64 0.66 -0.94; Zn 1.16 0.94 1.38; O 2.47 1.54 -0.19; O 1.52 -2.50 -0.13; O -1.91 1.30 1.82; O 1.95 -0.68 2.41; O -1.00 1.81 -2.51; O 1.51 -0.35 -2.89; O -2.12 -2.61 0.40; O -2.71 -0.75 -1.92"}, "cell's_gap_eV": {"r²SCAN": 0.92, "HSE06": 2.04, "DD-PBE0": 2.76, "HISS": 2.92, "HSE06, relaxed": 2.07}, "calculated_static_permittivity_in_the_correction": 12.1, "charges": [{"charge": "+2", "starting_structures": "27, of which 2 went to another place or bonding", "film's_change": {"furthest_move": "Zn by 1.10 Å", "move_over_0.5_Å": "6 Zn and 1 O", "bonds_broken": "1 In–O and 4 Zn–O", "bonds_made": "4 Zn–O"}, "atoms_within_3.5_Å_xyz": "Zn 1.89 -0.29 -0.74; O 1.93 1.58 -0.08; Zn -1.93 0.90 -1.34; O 1.50 -2.07 -0.07; Zn -0.32 -2.58 -0.29; Zn 1.57 1.14 1.81; O -1.84 1.29 1.69; O 1.46 -0.31 -2.66; O 1.98 -0.57 2.54; O -0.95 1.86 -2.62; O -2.11 -2.65 0.30; O -2.78 -0.75 -1.90", "formation_energy_eV": {"r²SCAN": 3.21, "HSE06": 3.46, "DD-PBE0": 4.1, "HISS": 4.33, "HSE06, relaxed": 3.49}, "of_which_the_images'_correction_in_r²SCAN_eV": 0.52, "a_lower_form_one_hop_away": {"hop": "the vacancy moves", "barrier_in_r²SCAN_eV": 0.66, "formation_energy_eV": {"r²SCAN": 2.91, "HSE06": 3.17, "DD-PBE0": 3.82, "HISS": 4.14, "HSE06, relaxed": 3.21}}}, {"charge": "+1", "starting_structures": "6, of which 5 gave electrons to the conduction band", "trapped_electrons": {"of_the_highest_filled_level": "Zn with 3 O has 18% (and gains 0.32 e), Zn with 3 O has 14% (and gains 0.26 e), Zn with 3 O has 9% (and gains 0.16 e)", "closest_of_those_metals": "Zn–Zn at 2.95 Å, against 2.81 in the perfect film"}, "film's_change": {"furthest_move": "Zn by 1.52 Å", "move_over_0.5_Å": "4 Zn and 1 O", "bonds_broken": "3 Zn–O", "bonds_made": "4 Zn–O"}, "trapped_electrons'_Kohn–Sham_level_eV": {"r²SCAN": -0.58, "HSE06": -1.22, "DD-PBE0": -1.9, "HISS": -1.78, "HSE06, relaxed": -1.12}, "formation_energy_eV": {"r²SCAN": 4.32, "HSE06": 4.52, "DD-PBE0": 4.86, "HISS": 5.36, "HSE06, relaxed": 4.52}, "of_which_the_images'_correction_in_r²SCAN_eV": 0.14}, {"charge": "0", "starting_structures": "35, of which 6 gave electrons to the conduction band", "trapped_electrons": {"of_the_highest_filled_level": "Zn with 2 O has 13% (and gains 0.55 e), Zn with 3 O has 10% (and gains 0.42 e), Zn with 3 O has 8% (and gains 0.29 e)", "closest_of_those_metals": "Zn–Zn at 2.47 Å, against 2.81 in the perfect film"}, "film's_change": {"furthest_move": "Zn by 1.21 Å", "move_over_0.5_Å": "3 Zn and 1 O", "bonds_broken": "2 Zn–O", "bonds_made": "2 Zn–O"}, "atoms_within_3.5_Å_xyz": "Zn 0.68 -0.84 -0.82; Zn -1.05 -0.88 0.94; Zn -1.69 0.55 -1.14; Zn 1.63 1.05 1.56; O -1.82 0.98 1.77; O 1.63 -2.46 -0.25; O 1.41 -0.41 -2.59; O 2.54 1.56 -0.10; O 1.96 -0.64 2.46; O -1.02 1.80 -2.53; O -0.48 -2.21 2.44; O -2.31 -2.39 0.50", "trapped_electrons'_Kohn–Sham_level_eV": {"r²SCAN": -0.84, "HSE06": -1.63, "DD-PBE0": -2.32, "HISS": -2.24, "HSE06, relaxed": -1.59}, "formation_energy_eV": {"r²SCAN": 3.78, "HSE06": 3.66, "DD-PBE0": 3.67, "HISS": 4.07, "HSE06, relaxed": 3.65}}], "level_(+2/0)_from_the_conduction_edge_eV": {"r²SCAN": 0.29, "HSE06": 0.1, "DD-PBE0": -0.21, "HISS": -0.13, "HSE06, relaxed": 0.08}, "that_level_with_the_lower_forms_one_hop_away_eV": {"r²SCAN": 0.43, "HSE06": 0.24, "DD-PBE0": -0.07, "HISS": -0.04, "HSE06, relaxed": 0.22}, "stable_charge_at_the_conduction_edge,_before_any_hop": {"r²SCAN": "+2", "HSE06": "+2", "DD-PBE0": "0", "HISS": "0", "HSE06, relaxed": "+2"}, "those_methods_agree_on_it": false, "levels_with_every_charge_at_the_chosen_site_eV": {"(+2/+1)": {"r²SCAN": 1.11, "HSE06": 1.06, "DD-PBE0": 0.76, "HISS": 1.03, "HSE06, relaxed": 1.04}, "(+1/0)": {"r²SCAN": -0.54, "HSE06": -0.86, "DD-PBE0": -1.19, "HISS": -1.29, "HSE06, relaxed": -0.87}}, "correlation_energy_U_there,_the_second_electron's_level_less_the_first's_eV": {"r²SCAN": -1.66, "HSE06": -1.92, "DD-PBE0": -1.94, "HISS": -2.32, "HSE06, relaxed": -1.91}, "notes": ["At charge +2, the film doesn't go back once the defect is undone, but in r²SCAN stays 0.11 eV over where it began.", "At charge +1, in r²SCAN, the highest filled level lies over the conduction edge or within 0.6 eV of it, so in a larger cell the band may take its electrons."], "note_on_the_runs": "A run of rough relaxations has up to four, with the time of all and the steps of the longest.", "run_times": ["rough r²SCAN relaxations of a search, in our DFT code, 36 runs (149 to 150 atoms): 78 to 2,494 s each on 4 vCPUs (AMD EPYC, Intel Xeon).", "relaxations with a learned potential, and not DFT, 2 runs (149 atoms): 3 to 5 s each on one shared H100.", "r²SCAN relaxation and single point, in our DFT code, 4 runs (149 to 150 atoms): 143 to 287 s each on 8 vCPUs (AMD EPYC, Intel Xeon).", "single points in HSE06, DD-PBE0, HISS, with the search for lower states, in our DFT code, 3 runs (149 atoms): 541 to 3,153 s each on 16 vCPUs (AMD EPYC, Intel Xeon).", "HSE06 relaxation and single point, in our DFT code, 3 runs (149 atoms): 818 to 1,477 s each on 16 vCPUs (AMD EPYC, Intel Xeon).", "the molecule O₂ in each method, in our DFT code (2 atoms): 44 s on one H200.", "r²SCAN force constants by finite differences, in our DFT code (150 atoms): 182 s on 8 vCPUs (Intel Xeon).", "rough r²SCAN relaxations of a search, in our DFT code (150 atoms): 7 s on one H200.", "r²SCAN relaxation and single point, in our DFT code (150 atoms): 10 s on one H200.", "single points in HSE06, DD-PBE0, HISS, with the search for lower states, in our DFT code (150 atoms): 33 s on one H200.", "HSE06 relaxation and single point, in our DFT code (150 atoms): 16 s on one H200.", "single points in r²SCAN, HSE06, DD-PBE0, HISS, with the search for lower states, in our DFT code (150 atoms): 91 s on one H200.", "single points in HSE06, with the search for lower states, in our DFT code (150 atoms): 30 s on one H200."]}